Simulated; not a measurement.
{"series": "Core levels after adsorption of O2 on TiN(111)", "what_changes": "how the surface is ended", "about": "These values are gathered from the members' own records, and the series may have further members that aren't given here. A pair of members is compared in the methods that have both. The methods disagree on it if two put it in opposite orders, each by more than any stated margin, and it's otherwise too close to tell if one is within that margin. Signs are counted likewise. A percentage is null where the mean size is within the margin. Agreement between methods doesn't show that they're right.", "quantities": [{"quantity": "O 1s binding energy from the Fermi level, in eV", "methods_and_checks": ["Plane-wave PAW DFT in VASP 6.6.1, as the difference of total energies with and without a core hole, corrected on a surface for the hole's periodic images. Each functional takes the same structure, which r²SCAN+rVV10 in our DFT code relaxed, mostly from a learned potential's proposal. Each element's binding energies are tied to one measured line, so the functionals' agreement on their size shows little, and it's their changes between members that test them. The runs have a frozen core, and on our test molecules r²SCAN's 2p shifts of Al, Si, P and S were on average 6 to 7% larger than all-electron PySCF's, by up to 0.6 eV, and some metals' were off by as large a share or more. A small shift whose initial- and final-state parts nearly cancel can be off by a larger one. A member with unlike atoms of an element gives the sort that its note names. Unless the quantity names an element, that atom can be of another element from one member to the next, as the one that binds comes first. Outside metals each face has its own zero, its vacuum level, so a change of binding energy between faces includes that of their potentials, and spectra wouldn't show it as it stands. Members can differ in their site and coverage, and their own records have the known errors."], "members": [{"member": "TiN(111), with a full layer of NH in the places of the next N", "note": "1s of O in O2, bonded to O, and to Ti of the surface; its sort is unchecked against measurements", "r²SCAN": 531.09, "RPBE": 531.0, "PBEsol": 531.13}, {"member": "TiN(111), with a full layer of O in the places of the next N, and H on one O in three", "note": "1s of O in O2, bonded to O, and to Ti of the surface; its sort is unchecked against measurements", "r²SCAN": 531.44, "RPBE": 531.35, "PBEsol": 531.47}], "agreement": {"margin": 0.1, "all methods": {"on_each_member's_sign": {"agree": 2, "disagree": 0}, "on_each_pair's_order": {"agree": 1, "disagree": 0}}, "RPBE against r²SCAN": {"on_each_member's_sign": {"agree": 2, "disagree": 0}, "on_each_pair's_order": {"agree": 1, "disagree": 0}, "mean_difference": -0.09, "mean_absolute_difference_as_percent_of_the_mean_size": 0.0, "mean_absolute_difference_in_changes_between_members_as_percent_of_their_mean_size": 0.0}, "PBEsol against r²SCAN": {"on_each_member's_sign": {"agree": 2, "disagree": 0}, "on_each_pair's_order": {"agree": 1, "disagree": 0}, "mean_difference": 0.035, "mean_absolute_difference_as_percent_of_the_mean_size": 0.0, "mean_absolute_difference_in_changes_between_members_as_percent_of_their_mean_size": 2.9}}}, {"quantity": "shift from the substrate's own line, of a surface atom that the species has changed, in eV", "methods_and_checks": ["Plane-wave PAW DFT in VASP 6.6.1, as the difference of total energies with and without a core hole, corrected on a surface for the hole's periodic images. Each functional takes the same structure, which r²SCAN+rVV10 in our DFT code relaxed, mostly from a learned potential's proposal. Each element's binding energies are tied to one measured line, so the functionals' agreement on their size shows little, and it's their changes between members that test them. The runs have a frozen core, and on our test molecules r²SCAN's 2p shifts of Al, Si, P and S were on average 6 to 7% larger than all-electron PySCF's, by up to 0.6 eV, and some metals' were off by as large a share or more. A small shift whose initial- and final-state parts nearly cancel can be off by a larger one. A member with unlike atoms of an element gives the sort that its note names. Unless the quantity names an element, that atom can be of another element from one member to the next, as the one that binds comes first. Outside metals each face has its own zero, its vacuum level, so a change of binding energy between faces includes that of their potentials, and spectra wouldn't show it as it stands. Members can differ in their site and coverage, and their own records have the known errors."], "members": [{"member": "TiN(111), with a full layer of NH in the places of the next N", "note": "2p3/2 of surface Ti bonded to 3 N, and to 2 O of the species; its sort is unchecked against measurements", "r²SCAN": 0.95, "RPBE": 0.75, "PBEsol": 0.67}, {"member": "TiN(111), with a full layer of O in the places of the next N, and H on one O in three", "note": "2p3/2 of surface Ti bonded to 3 O, and to 2 O of the species; its sort is unchecked against measurements", "r²SCAN": 1.35, "RPBE": 1.17, "PBEsol": 1.1}], "agreement": {"margin": 0.1, "all methods": {"on_each_member's_sign": {"agree": 2, "disagree": 0}, "on_each_pair's_order": {"agree": 1, "disagree": 0}}, "RPBE against r²SCAN": {"on_each_member's_sign": {"agree": 2, "disagree": 0}, "on_each_pair's_order": {"agree": 1, "disagree": 0}, "mean_difference": -0.19, "mean_absolute_difference_as_percent_of_the_mean_size": 16.5, "mean_absolute_difference_in_changes_between_members_as_percent_of_their_mean_size": 5.0}, "PBEsol against r²SCAN": {"on_each_member's_sign": {"agree": 2, "disagree": 0}, "on_each_pair's_order": {"agree": 1, "disagree": 0}, "mean_difference": -0.265, "mean_absolute_difference_as_percent_of_the_mean_size": 23.0, "mean_absolute_difference_in_changes_between_members_as_percent_of_their_mean_size": 7.5}}}]}